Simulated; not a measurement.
{"formula": "LaScO3", "space_group": "R-3c", "property": "Bader charges", "method": {"name": "r²SCAN, with Bader's analysis of the density", "program": "our DFT code", "known_error": "In our tests on over 100 crystals, our DFT code's and VASP's mean charges of an element differed by 0.01 e in the median, and by about 0.3 e at most, in perchlorates, where our DFT code's match a calculation with all the electrons."}, "notes": ["A Bader charge is not an oxidation state: in a salt it's usually smaller, and in an alloy it also counts how the atoms share the space.", "Our own script averages the atoms' charges, and gives any maximum of the density on a bond between two like atoms of a non-metal or metalloid to those atoms.", "The remaining notes are on the crystal's structure and ground state.", "The gap in r²SCAN is typically 20 to 30% too narrow, by our tests."], "values": {"mean_charges_e": {"La": 2.12, "Sc": 2.07, "O": -1.4}, "mean_basin_volumes_Å3": {"La": 18.5, "Sc": 8.0, "O": 13.3}}, "structure": {"cell": {"a": 5.765, "c": 13.853}, "sites": [["La", "6a", 0, 0, 0.25], ["Sc", "6b", 0, 0, 0], ["O", "18e", 0.41, 0, 0.25]], "relaxed_in": "r²SCAN", "starting_structure": "a calculated one from the Open Quantum Materials Database"}, "ground_state": {"method": "r²SCAN", "program": "our DFT code", "energy_above_hull_meV_per_atom": 22, "magnetic_order": "none"}, "notes_on_the_results": {"notes": ["The remaining notes are on the crystal's structure and ground state.", "The crystal lies 22 meV per atom above another structure of this formula, a measured one (COD 1532823) in space group Pnma."]}, "run_times": {"this_property": ["Our DFT code, r²SCAN single point with Bader charges (10 atoms, 7×7×7 k-mesh): 11 s on 4 vCPUs (AMD EPYC)."]}}